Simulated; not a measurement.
{"formula": "PaTe2Br2", "space_group": "C2/m", "property": "Bader charges", "method": {"name": "r²SCAN+rVV10, with Bader's analysis of the density", "program": "our DFT code", "known_error": "In our tests on over 100 crystals, our DFT code's and VASP's mean charges of an element differed by 0.01 e in the median, and by about 0.3 e at most, in perchlorates, where our DFT code's match a calculation with all the electrons."}, "notes": ["A Bader charge is not an oxidation state: in a salt it's usually smaller, and in an alloy it also counts how the atoms share the space.", "Our own script averages the atoms' charges, and gives any maximum of the density on a bond between two like atoms of a non-metal or metalloid to those atoms.", "Electrons between the atoms, as in an electride, count as an atom's unless the density has a maximum there.", "The values leave out spin–orbit coupling.", "The remaining notes are on the crystal's structure and ground state.", "Few compounds of Pa have been made, so a missing competing phase is likelier than usual.", "A partly filled 5f shell has several states in r²SCAN, and a calculation can end in one that is up to 0.1 eV per atom above the lowest, with another gap and another ranking of the magnetic orders. In our tests, r²SCAN's volumes for metals with moments on uranium, plutonium or americium ran from 6% too small to 15% too large.", "The ground state's moments on protactinium are the spins alone, without the orbital moments that spin–orbit coupling brings. The real moments on protactinium, and their order, may be quite different, and in many such metals they vanish.", "DFT can miss strong correlation in the 5f bands of protactinium, so the real states at the Fermi level may be quite different.", "Without a U, r²SCAN+rVV10 can turn an insulating oxide or halide with moments into a metal.", "r²SCAN+rVV10 can give a metal moments that are too large, or that the real one lacks, and can choose the wrong order."], "caution": "The crystal's structure or ground state is in some doubt; see the notes after the results.", "structure": {"cell": {"a": 7.125, "b": 13.644, "c": 7.298, "beta": 113.29}, "sites": [["Pa", "4g", 0, 0.141, 0], ["Te", "4i", 0.1343, 0, 0.3689], ["Te", "4i", 0.3753, 0, 0.134], ["Br", "8j", 0.2152, 0.2158, 0.7526]], "relaxed_in": "r²SCAN+rVV10", "starting_structure": "a calculated one from the Alexandria database"}, "values": {"mean_charges_e": {"Pa": 2.04, "Te": -0.42, "Br": -0.6}, "mean_basin_volumes_Å3": {"Pa": 20.7, "Te": 37.4, "Br": 33.5}}, "ground_state": {"method": "r²SCAN+rVV10", "program": "our DFT code", "energy_above_hull_meV_per_atom": 3, "magnetic_order": "antiferromagnetic"}, "notes_on_the_results": {"notes": ["The remaining notes are on the crystal's structure and ground state.", "In its magnetic order, a distortion strains the crystal by up to 0.2% and shifts atoms by up to 0.02 Å, which is averaged out in the structure that is given.", "Spin–orbit coupling takes the ground state's density of states at the Fermi level from 0.39 to 0.48 per eV per atom."]}, "run_times": {"this_property": ["Our DFT code, r²SCAN+rVV10 single point with Bader charges (20 atoms, 160 k-points, spin-polarised): 4.8 min on 16 vCPUs (Intel Xeon)."]}}